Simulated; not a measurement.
{"formula": "Mo2Ni3Ge", "space_group": "P6_3/mmc", "property": "plasma frequency and Fermi velocity", "method": {"name": "r²SCAN", "program": "The DFT code and BoltzTraP2 26.3.1", "known_error": "In our tests on 28 metals, its plasma frequencies missed the measured ones by 13% in the median and were mostly too high, most of all in the magnets Fe and FeSn, at 1.7 and 2.6 times the measured."}, "notes": ["BoltzTraP2 interpolated the bands from 4248 irreducible k-points. The sums over the Fermi surface are at 300 K, without spin–orbit coupling. The plasma frequency is Drude's, unscreened. All electrons are taken to have one mean free path λ, which isn't calculated. Correlations that make electrons heavier are left out.", "These are the figures of the magnetic order that is given, and can change much with that order."], "caution": "The crystal's structure or ground state is in some doubt; see the notes after the results.", "structure": {"cell": {"a": 4.771, "c": 7.563}, "sites": [["Mo", "4f", "1/3", "2/3", 0.0678], ["Ni", "6h", 0.8284, 0.6568, 0.25], ["Ge", "2a", 0, 0, 0]], "relaxed_in": "r²SCAN", "starting_structure": "a calculated one, made by putting other elements into a structure from the Materials Project or the Crystallography Open Database and relaxing it with the learned potential PET-OMat"}, "values": {"plasma_frequency_eV": 1.95, "rms_fermi_velocity_1e5_m_per_s": 1.6, "resistivity_times_mean_free_path_1e-16_ohm_m2": 22.6, "lowest_plasma_frequency_eV": 1.9, "highest_plasma_frequency_eV": 2.05, "resistivity_times_mean_free_path_along_best_axis_1e-16_ohm_m2": 22.3, "resistivity_times_mean_free_path_along_worst_axis_1e-16_ohm_m2": 22.8}, "ground_state": {"method": "r²SCAN", "program": "dft", "energy_above_hull_meV_per_atom": 0, "magnetic_order": "antiferromagnetic", "kind_of_order_is_decided_in_this_method": false}, "notes_on_the_results": {"notes": ["The plasma frequency is 1.90 eV in the ab plane and 2.05 along c, with a root mean square of 1.95. On their own k-mesh, these sums have 0.71 states per eV and atom at the Fermi level.", "The resistivity times λ is 22.8 × 10⁻¹⁶ Ω m² in the ab plane and 22.3 along c, with a harmonic mean of 22.6.", "The remaining notes are on the crystal's structure and ground state.", "The magnetic order is undecided, since the lowest states are too close to rank with confidence. DFT often gives a metal weak moments that the real one lacks, so this one's may not be real."]}, "run_times": {"this_property": ["r²SCAN single point with band energies, 40 runs (24 atoms, 484 k-points, spin-polarised): from 52 s (bands at 36 k-points) to 2.4 min (bands at 250 k-points) on 16 vCPUs (AMD EPYC), summing to 74 min.", "BoltzTraP2, band interpolation and Boltzmann transport, 5 runs (24 atoms): from 6 s (28 bands, 36 irreducible k-points) to 26 s (28 bands, 1,580 irreducible k-points) on 4 vCPUs (AMD EPYC), summing to 53 s.", "BoltzTraP2, band interpolation and Boltzmann transport (24 atoms, 30 bands, 4,248 irreducible k-points): 1.9 min on 32 vCPUs (AMD EPYC).", "Together these used 21 vCPU-hours."]}}